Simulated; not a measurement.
{"property": "migration barrier, by several methods", "host": "MgO", "host_structure": "rock-salt", "defect": "interstitial Cu", "charge": 1, "unpaired_electrons": 0, "definition": "The highest point of the lowest path that was found on which the guest can travel without end in at least one direction, counted from the defect's lowest form (a form is a relaxed local minimum), at a fixed charge and spin. As for diffusion in equilibrium, the path needn't pass through that form, though a guest that starts there has to get out of it first. The guest may take a host atom's site while that atom stays beside it (within 3.3 Å for the lowest form, unless the path has a lower one, and about 4.7 Å on the way, or 0.3 Å more in the larger cell). It leaves out the energy to form the defect, and any trapping at others. That path is r²SCAN's, for travel in all three dimensions. A rough first look in r²SCAN tried the charges +2, +1 and 0. This one was taken as the lowest of those over part of the gap. It needn't be the stable one at a given Fermi level.", "in_every_method": "The structures are r²SCAN's, in fixed supercells on the host's r²SCAN lattice, and the other methods' values are at those. A method shares the doubts of those that it builds on. There is no zero-point, thermal or spin–orbit term, and the two functionals have no added dispersion term. The values are for supercells with no spin polarisation, and a state with opposite moments on two parts of the defect can be lower. A charged cell has a uniform background, and no correction, which would nearly cancel in a barrier.", "check_against_measurements": "The only measured barriers of interstitials in oxides were of H, Li and He in TiO₂, SnO₂ and In₂O₃. The methods agreed far better with each other than with those. The search can miss a lower form or path, which no later method would mend, and a measured barrier can include trapping or be along a harder direction.", "methods": [{"method": "r²SCAN", "program": "dft", "how": "Plane-wave PAW DFT, on the host's r²SCAN lattice, with the supercell fixed and all atoms free. Forms were relaxed from many starts and joined by climbing-image elastic bands, in r²SCAN at 420 eV, in 128 sites with one mean-value k-point. The search then went on from its low forms and hops in 250 sites with the Γ point. In all it took 40 relaxations and 13 bands in r²SCAN. r²SCAN's barrier is from single points on the deciding structures, at 520 eV with one mean-value k-point. Those runs were made earlier, and aren't among the times below.", "known_error": "It missed 5 measured barriers in oxides by 0.42 eV on average (at worst 1.16 too low).", "barrier_eV": 0.19}, {"method": "HSE06", "program": "dft", "how": "r²SCAN's value, plus the change from r²SCAN to HSE06 in self-consistent single points, in 128 sites at 520 eV with one mean-value k-point.", "known_error": "It missed 5 measured barriers in oxides by 0.44 eV on average (at worst 1.17 too low).", "barrier_eV": 0.28}, {"method": "RPA+ on r²SCAN's orbitals", "program": "dft", "how": "r²SCAN's value, plus the change from r²SCAN to exact exchange with random-phase correlation and a local short-range correction, evaluated once on r²SCAN's orbitals. That is for the whole cell of 128 sites at 500 eV, without the cores' correlation, at the one k-point (½, ½, 0).", "known_error": "It missed 5 measured barriers in oxides by 0.47 eV on average (at worst 1.16 too low). Another k-point moved its change by up to 0.24 eV in a test with a small gap, and by 0.03 or less in four others.", "barrier_eV": 0.28, "each_run_with_its_scf": ["43.4 minutes on 32 vCPUs, with 31 GiB", "44.4 minutes on 32 vCPUs, with 31 GiB"]}, {"method": "RPA+ on HSE06's orbitals", "program": "dft", "how": "HSE06's value, plus the change from HSE06 to exact exchange with random-phase correlation and a local short-range correction, evaluated once on HSE06's orbitals. That is for the whole cell of 128 sites at 500 eV, without the cores' correlation, at the one k-point (½, ½, 0).", "known_error": "It missed 5 measured barriers in oxides by 0.47 eV on average (at worst 1.16 too low). Other k-points moved its change by up to 0.05 eV in five hops in Si and Ge.", "barrier_eV": 0.3, "each_run_with_its_scf": ["54.5 minutes on 60 vCPUs, with 45 GiB", "69.3 minutes on 60 vCPUs, with 45 GiB"]}, {"method": "CCSD(T) embedded in RPA+", "program": "dft", "how": "The value in RPA+ on HSE06's orbitals, plus the change when coupled cluster with singles, doubles and perturbative triples replaces it for 66 electrons on and around 1 Cu, 4 O and 2 Mg, in the same cell and at the same k-point. It keeps about 8 to 11 virtual natural orbitals for each occupied one, with an MP2 correction for more. The rest of the crystal stays in RPA+.", "known_error": "It missed 5 measured barriers in oxides by 0.46 eV on average (at worst 1.13 too low). A larger region or more virtual orbitals moved it by up to 0.03 eV in five simple closed-shell hops.", "barrier_eV": 0.34, "each_run_with_its_scf_and_rpa": ["116.4 minutes on 60 vCPUs, with 50 GiB", "106.7 minutes on 60 vCPUs, with 53 GiB"]}], "warnings_in_those_runs": {"correlation_precision": "With these settings, the correlated method runs partly below double precision."}, "structures": {"about": "r²SCAN's places in the smaller cell, in Å, of the atoms near the change, at the minimum and then at the saddle, where like atoms are paired by nearness. The saddle needn't lie beside the minimum, so the arrows needn't show a single hop, and an atom's periodic image may be nearer to the guest than the place that is shown. A star marks CCSD(T)'s region.", "unit_cell_ang": [[4.204, 0.0, 0.0], [0.0, 4.204, 0.0], [0.0, 0.0, 4.204]], "supercell_ang": [[0.0, 8.409, 8.409], [8.409, 0.0, 8.409], [8.409, 8.409, 0.0]], "atoms": ["Cu* 0.00 0.00 0.00 → 1.02 -0.01 -0.01", "O* 1.10 1.11 -1.14 → 1.02 1.24 -1.26", "O* 1.10 -1.14 1.12 → 1.02 -1.26 1.25", "O* -1.15 1.11 1.12 → -1.01 1.08 1.09", "O* -1.15 -1.12 -1.13 → -1.01 -1.10 -1.10", "Mg* 1.23 -1.27 -1.27 → 1.02 -1.48 -1.47", "Mg* 1.24 1.26 1.27 → 1.02 1.46 1.46", "Mg -1.28 1.24 -1.26 → -1.08 1.08 -1.09", "Mg -1.28 -1.26 1.25 → -1.08 -1.10 1.08", "O 3.17 1.06 1.06 → 3.06 1.08 1.09", "O 3.17 -1.08 -1.07 → 3.06 -1.10 -1.10", "Mg 3.15 1.05 -1.07 → 3.13 1.08 -1.09", "Mg 3.15 -1.07 1.06 → 3.13 -1.10 1.08"]}, "run_times": ["r²SCAN single point, in the DFT code, 2 runs (129 atoms): 12 to 15 s each on 16 vCPUs (AMD EPYC).", "HSE06 single point, in the DFT code, 2 runs (129 atoms): 71 to 85 s each on 16 vCPUs (AMD EPYC).", "RPA+ single point on r²SCAN's orbitals, in the DFT code, 2 runs (129 atoms): 2,602 to 2,664 s each on 32 vCPUs (AMD EPYC).", "RPA+ single point on HSE06's orbitals, in the DFT code, 2 runs (129 atoms): 3,273 to 4,158 s each on 60 vCPUs (Intel Xeon).", "CCSD(T) within RPA+ single point on HSE06's orbitals, in the DFT code, 2 runs (129 atoms): 6,401 to 6,987 s each on 60 vCPUs (Intel Xeon)."]}